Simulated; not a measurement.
{"formula": "In2(CN2)3", "space_group": "R-3c", "property": "point defect", "of": {"defect": "N on In's site"}, "method": {"name": "r²SCAN supercell at one k-point, searched from several starting structures in PBEsol, corrected for its size, and set against HSE06's band edges", "program": "VASP 6.6.1, with our DFT code for the band edges and the permittivity, and pydefect 0.10.1 for the correction"}, "notes": ["Charges from +2 to −2 were calculated, in a supercell of 66 atoms whose images lie 10.3 Å apart. There, at one mean-value k-point, away from Γ, VASP relaxed 19 defect structures with PBEsol, and then, with r²SCAN, the best at each charge that the defect held. A relaxation stops, often at its first step in the second functional, once it is predicted to gain under 4 meV more in the first or 8 meV in the second, and that gain is counted. One that runs out of steps may have up to 50 meV left. The size correction (after Kumagai and Oba) uses a static permittivity of 6.3 to 14.2 by axis.", "The remaining notes are on the crystal's structure and ground state.", "The gap in r²SCAN is typically 20 to 30% too narrow, by our tests."], "caution": "Some of these results are doubtful; see the notes after them.", "structure": {"cell": {"a": 6.094, "c": 28.914}, "sites": [["In", "12c", 0, 0, 0.1638], ["C", "18e", 0.303, 0, 0.25], ["N", "36f", 0.0047, 0.3987, 0.9574]], "relaxed_in": "r²SCAN", "starting_structure": "a calculated one from the Alexandria database"}, "values": {"host_band_gap_eV": 3.37, "stable_charges": [2, 0, -1, -2], "transition_levels": [{"charges": "+2/0", "above_valence_band_eV": 0.27, "below_conduction_band_eV": 3.1}, {"charges": "0/-1", "above_valence_band_eV": 1.88, "below_conduction_band_eV": 1.48}, {"charges": "-1/-2", "above_valence_band_eV": 2.84, "below_conduction_band_eV": 0.53}], "formation_energy_with_fermi_level_at_valence_band_top_eV": {"+2": 6.61, "+1": 7.07, "0": 7.14, "-1": 9.03, "-2": 11.87}, "formation_energy_with_fermi_level_in_mid_gap_eV": 7.14, "growth_for_these_energies": {"chemical_potentials_from_elements_at_0_K_eV": {"N": -0.02, "In": -0.18}, "in_equilibrium_with": ["elemental C", "solid InN from the Materials Project"]}, "unpaired_electrons": {"+2": 0, "0": 0, "-1": 1, "-2": 0}, "capture_of_a_carrier": {"charge_before": -1, "captures": "hole", "zero_phonon_line_eV": 1.88, "relaxation_energy_eV": 0.8, "mean_phonon_energy_meV": 104, "huang_rhys_factor": null, "classical_barrier_to_nonradiative_capture_eV": 0.37, "emission_peak_if_radiative_eV": 1.08, "emission_width_at_300_K_eV": 0.69}}, "ground_state": {"method": "r²SCAN", "program": "our DFT code", "energy_above_hull_meV_per_atom": 0, "magnetic_order": "none"}, "notes_on_the_results": {"notes": ["Aligned by the mean electrostatic potential, HSE06's valence-band top lies 0.48 eV below r²SCAN's, and its conduction-band bottom 0.25 eV above r²SCAN's, whose gap is 2.64 eV with the supercell's settings. Unless it is said below, a deep level stays put while those edges move, so its depth changes by that edge's shift.", "The level (+2/0) takes more than one electron at once (negative U), and there the charge +1 lies 0.19 eV higher.", "At a charge of +2, it has 3 N at 1.31 to 1.35 Å, where In had 6 N at 2.21 to 2.27 Å (of which 3 N are now 3.30 to 3.40 Å away), and lies 1.4 Å off the site, and 2 N atoms have moved 0.9 Å off their sites. At a charge of 0, it has 2 N at 1.30 Å, where In had 6 N at 2.21 to 2.27 Å (of which 4 N are now 2.82 to 4.28 Å away), and lies 1.9 Å off the site, and one N atom has moved 1.3 Å off its site. At a charge of −1, with one unpaired electron and 56% of the atoms' spin on one N, it has 2 N at 1.33 to 1.38 Å, where In had 6 N at 2.21 to 2.27 Å (of which 4 N are now 2.86 to 4.44 Å away), and lies 2.0 Å off the site, and 2 N atoms have moved 0.9 to 1.2 Å off their sites. At a charge of −2, it has 2 N at 1.37 to 1.45 Å, where In had 6 N at 2.21 to 2.27 Å (of which 4 N are now 3.05 to 4.72 Å away), and lies 2.3 Å off the site, and 2 N atoms have moved 0.9 Å off their sites.", "By these energies the crystal can't form from N₂ at 1000 K and 1 bar (−1.03 eV for N), so the growth that needs the least of that gas is taken, whether or not it is the best.", "At a charge of −1 the defect can capture a hole from the valence-band top, which frees 1.88 eV. The atoms then move, by 3.5 amu^½ Å in mass-weighted distance, and give 0.80 eV to phonons, so the emission peaks at 1.08 eV. Of that relaxation, 0.24 eV is the correction for the cell's size, mostly for the ions' polarisation beyond it. The motion and its forces are only those within the cell. By the forces that set off that motion, the phonons' mean energy is 104 meV, and so the Huang–Rhys factor is 7.7. That makes the band 0.68 eV wide at half its height in the cold, and 0.69 eV at 300 K. The two states' parabolas cross 0.37 eV up, which is the classical barrier to capture without light. Any error in HSE06's gap passes into these energies. Stiff modes rule the phonons' mean energy, and far softer ones the atoms' motion, so that Huang–Rhys factor can't be trusted. The hole is taken from its band's edge, though by this method it first traps itself in this crystal, by 0.27 eV, which would lower the zero-phonon line by as much. In our tests in GaN, this method's emission peaks were 0.15 to 0.9 eV too low.", "That near the valence-band top, and at so high a charge, (+2/0) may not lie in the gap at all, given the error of the correction for the cell's size.", "The level (+2/0) lies inside r²SCAN's own valence band, and would leave the gap if it moved with that edge to HSE06's. By this method, the last hole at a charge of +2 is bound hardly more deeply, if at all, than one that traps itself in the perfect crystal, which gains 0.27 eV with its self-interaction avoided. So it may belong or pass to the host, and that charge may not be stable. At a charge of −1 and −2 it has moved so far that it is really an interstitial beside a vacancy. Only the nearest neighbours are listed, so longer bonds may be left out. HSE06 often makes so wide a gap too narrow, by a few tenths of an eV or, in the widest, by over 2 eV, so levels may lie further from one edge or both than is given, and one just inside the true gap may be missed. The edges' error also passes into the formation energies of charged states, and of those with a shallow or localised carrier."], "on_the_method": {"known_error": "This sort of defect wasn't checked systematically, but donors' levels deeper than 0.1 eV were 0.4 eV from measured ones on average, and anion vacancies' 0.6 eV; formation energies were 0.5 eV off for Schottky and Frenkel pairs, nearly all in halides, and a like calculation of neutral oxygen vacancies was 0.8 eV off."}}, "run_times": {"this_property": ["Our DFT code, r²SCAN single point (22 atoms, 32 k-points): 6 s on 4 vCPUs (Intel Xeon Platinum 8375C).", "Our DFT code, HSE06 single point with band energies (22 atoms, 32 k-points, bands at 1 k-point): 28 s on 16 vCPUs (AMD EPYC).", "Our DFT code, r²SCAN single point with band energies (22 atoms, 64 k-points, bands at 4 k-points): 2 s on one H100 GPU.", "Our DFT code, r²SCAN DFPT Γ-point phonons, permittivity and Born charges with their ground state (22 atoms, 49 k-points, further k-points of its own for the field's response): 2.1 min on 4 vCPUs (AMD EPYC).", "pydefect, finite-size charge corrections, 21 runs: 2 to 3 s each on 4 vCPUs, summing to 47 s.", "Its runs, timed or not, include those on the perfect crystal, and any on an element, but not those behind its hull of competing phases."]}}